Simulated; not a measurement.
{"formula": "Hf3Ni3As4", "space_group": "I-43d", "property": "band gap under pressure", "method": {"name": "r²SCAN, from cells of slightly less and more volume with the shape and atoms relaxed, at 0 K", "program": "dft", "known_error": "In our tests of r²SCAN on nine mostly stiff crystals without moments, the gap's dE/d ln V was on average 1.0 eV from the measured one and its dE/dP 7 meV per GPa, though a soft crystal's error per GPa can be many times that."}, "notes": ["The slopes leave out spin–orbit coupling, which can change them."], "caution": "Some of these results are doubtful; see the notes after them.", "structure": {"cell": {"a": 8.585}, "sites": [["Hf", "12a", 0.375, 0, 0.25], ["Ni", "12b", 0.875, 0, 0.25], ["As", "16c", 0.0802, 0.0802, 0.0802]], "relaxed_in": "r²SCAN", "starting_structure": "a calculated one from the Alexandria database"}, "values": {"gap_slope_with_pressure_meV_per_GPa": 5.3, "gap_slope_with_log_volume_eV": -0.83, "least_direct_gap_slope_with_log_volume_eV": -1.74, "hydrostatic_bulk_modulus_GPa": 156}, "ground_state": {"method": "r²SCAN", "program": "dft", "energy_above_hull_meV_per_atom": 0, "band_gap_eV": 1.02, "band_gap_with_spin_orbit_eV": 0.99, "magnetic_order": "none"}, "notes_on_the_results": {"notes": ["With 2% less and more volume (steps of 0.02 in ln V), and the shape and atoms relaxed, the pressure changes by +3.26 and −2.99 GPa, which is a bulk modulus of 156 GPa.", "The r²SCAN gap changes by +16 meV when squeezed and by −17 meV when stretched, so dE/d ln V is −0.83 eV and dE/dP is 5.3 meV per GPa.", "The least direct gap changes by +35 meV when squeezed and by −35 meV when stretched, so its dE/d ln V is −1.74 eV and its dE/dP is 11.1 meV per GPa.", "A slope of under 1 eV in the volume is within the method's error, so even its sign is unsure.", "The remaining notes are on the crystal's structure and ground state.", "At its size, the gap in r²SCAN is typically 20 to 40% too narrow, by our tests, and can be under half the real one."]}, "run_times": {"this_property": ["r²SCAN relaxation in a fixed cell, 3 runs (20 atoms, 5×5×5 k-mesh): from 11 s (2 steps) to 16 s (3 steps) on 16 vCPUs (AMD EPYC), summing to 42 s.", "r²SCAN single point with band energies, 3 runs (20 atoms, 3×3×3 k-mesh, bands at 11 k-points): 19 to 20 s each on 4 vCPUs (AMD EPYC), summing to 59 s.", "Together these used 15 vCPU-minutes."]}}